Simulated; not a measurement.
{"formula": "C10H20CaN2O8S2", "space_group": "P-1", "property": "infrared spectrum", "method": {"name": "r²SCAN+rVV10, from the harmonic vibrations at Γ and the Born charges, with the response to a field in r²SCAN", "program": "dft", "known_error": "In our tests of r²SCAN on 200 measured infrared and Raman lines of 41 crystals, half of the frequencies were within 1.6% and nine in ten within 7%, soft ones worst, but no intensity was compared with a measurement."}, "notes": ["By symmetry, the optical modes are 63Ag, seen in Raman spectra alone; and 63Au, seen in infrared spectra alone.", "Only a few kinds of bond are examined in naming a mode's motion, so it may also stretch others.", "The lines are at their harmonic, transverse frequencies. Stability away from Γ wasn't calculated. Intensities are areas, averaged over directions and for a mole of the formula as it's written. A relative one has the largest as 100, and is null where symmetry forbids the line. Only the main shares of the kinetic energy are given.", "Harmonic stretches of bonds to H lie several per cent above the real ones.", "The remaining notes are on the crystal's structure and ground state.", "The gap in r²SCAN+rVV10 is typically 20 to 30% too narrow, by our tests."], "caution": "Some of these results are doubtful; see the notes after them.", "structure": {"cell": {"a": 5.472, "b": 7.818, "c": 9.572, "alpha": 72.01, "beta": 84.53, "gamma": 91.06}, "sites": [["Ca", "1a", 0, 0, 0], ["C", "2i", 0.058, 0.5716, 0.1871], ["C", "2i", 0.2073, 0.598, 0.5902], ["C", "2i", 0.2098, 0.7804, 0.4721], ["C", "2i", 0.2825, 0.5694, 0.0859], ["C", "2i", 0.4556, 0.82, 0.3773], ["O", "2i", 0.0767, 0.2974, 0.8369], ["O", "2i", 0.2623, 0.9321, 0.8172], ["O", "2i", 0.3211, 0.0241, 0.1279], ["O", "2i", 0.3928, 0.1645, 0.3152], ["N", "2i", 0.0099, 0.4254, 0.3046], ["H", "2i", 0.0593, 0.7848, 0.4036], ["H", "2i", 0.1196, 0.3196, 0.3125], ["H", "2i", 0.1824, 0.8841, 0.5262], ["H", "2i", 0.2086, 0.4888, 0.5409], ["H", "2i", 0.2309, 0.5944, 0.9742], ["H", "2i", 0.3715, 0.5898, 0.6484], ["H", "2i", 0.371, 0.4422, 0.1211], ["H", "2i", 0.4122, 0.6797, 0.0812], ["H", "2i", 0.3961, 0.1782, 0.5545], ["H", "2i", 0.4954, 0.7239, 0.3171], ["S", "2i", 0.4772, 0.0355, 0.2413]], "relaxed_in": "r²SCAN+rVV10", "starting_structure": "a measured one from the Crystallography Open Database"}, "values": {"infrared_active_lines": 63, "strongest_line_cm-1": 3415, "its_intensity_km_per_mol": 1637, "total_intensity_km_per_mol": 11023, "highest_polar_longitudinal_frequency_cm-1": 3428, "lines": [{"frequency_cm-1": 60, "symmetry": "Au", "relative_intensity": 0, "raman_active": false, "kinetic_energy": "C 33%, O 27%", "motion": "turns C₅H₁₀O₄NS groups"}, {"frequency_cm-1": 61, "symmetry": "Ag", "relative_intensity": null, "raman_active": true, "kinetic_energy": "O 58%, C 25%", "motion": "turns C₅H₁₀O₄NS groups"}, {"frequency_cm-1": 73, "symmetry": "Au", "relative_intensity": 0, "raman_active": false, "kinetic_energy": "O 49%, C 34%", "motion": "bends C₅H₁₀O₄NS groups"}, {"frequency_cm-1": 80, "symmetry": "Ag", "relative_intensity": null, "raman_active": true, "kinetic_energy": "C 54%, H 21%"}, {"frequency_cm-1": 89, "symmetry": "Ag", "relative_intensity": null, "raman_active": true, "kinetic_energy": "C 38%, O 34%"}, {"frequency_cm-1": 98, "symmetry": "Au", "relative_intensity": 1, "raman_active": false, "kinetic_energy": "O 41%, C 31%"}, {"frequency_cm-1": 109, "symmetry": "Au", "relative_intensity": 1, "raman_active": false, "kinetic_energy": "O 45%, C 38%", "motion": "bends C₅H₁₀O₄NS groups"}, {"frequency_cm-1": 115, "symmetry": "Ag", "relative_intensity": null, "raman_active": true, "kinetic_energy": "C 53%, O 21%", "motion": "bends C₅H₁₀O₄NS groups"}, {"frequency_cm-1": 116, "symmetry": "Ag", "relative_intensity": null, "raman_active": true, "kinetic_energy": "O 66%"}, {"frequency_cm-1": 123, "symmetry": "Au", "relative_intensity": 2, "raman_active": false, "kinetic_energy": "O 61%, C 18%"}, {"frequency_cm-1": 130, "symmetry": "Ag", "relative_intensity": null, "raman_active": true, "kinetic_energy": "O 35%, C 35%, N 17%", "motion": "bends C₅H₁₀O₄NS groups"}, {"frequency_cm-1": 139, "symmetry": "Au", "relative_intensity": 0, "raman_active": false, "kinetic_energy": "O 36%, N 25%, C 22%", "motion": "bends C₅H₁₀O₄NS groups"}, {"frequency_cm-1": 140, "symmetry": "Ag", "relative_intensity": null, "raman_active": true, "kinetic_energy": "O 60%, C 23%", "motion": "bends C₅H₁₀O₄NS groups"}, {"frequency_cm-1": 146, "symmetry": "Au", "relative_intensity": 2, "raman_active": false, "kinetic_energy": "O 42%, C 37%", "motion": "bends C₅H₁₀O₄NS groups"}, {"frequency_cm-1": 150, "symmetry": "Ag", "relative_intensity": null, "raman_active": true, "kinetic_energy": "O 45%, C 24%, H 15%", "motion": "bends C₅H₁₀O₄NS groups"}, {"frequency_cm-1": 156, "symmetry": "Ag", "relative_intensity": null, "raman_active": true, "kinetic_energy": "O 43%, C 28%, S 15%"}, {"frequency_cm-1": 167, "symmetry": "Ag", "relative_intensity": null, "raman_active": true, "kinetic_energy": "O 65%"}, {"frequency_cm-1": 169, "symmetry": "Au", "relative_intensity": 5, "raman_active": false, "kinetic_energy": "O 37%, Ca 35%", "motion": "bends C₅H₁₀O₄NS groups"}, {"frequency_cm-1": 174, "symmetry": "Au", "relative_intensity": 0, "raman_active": false, "kinetic_energy": "H 48%, C 35%, O 16%", "motion": "bends C₅H₁₀O₄NS groups"}, {"frequency_cm-1": 187, "symmetry": "Ag", "relative_intensity": null, "raman_active": true, "kinetic_energy": "H 46%, C 33%", "motion": "bends C₅H₁₀O₄NS groups"}, {"frequency_cm-1": 195, "symmetry": "Au", "relative_intensity": 0, "raman_active": false, "kinetic_energy": "H 82%", "motion": "bends C₅H₁₀O₄NS groups"}, {"frequency_cm-1": 202, "symmetry": "Ag", "relative_intensity": null, "raman_active": true, "kinetic_energy": "H 79%", "motion": "bends C₅H₁₀O₄NS groups"}, {"frequency_cm-1": 221, "symmetry": "Ag", "relative_intensity": null, "raman_active": true, "kinetic_energy": "O 52%, C 25%", "motion": "bends C₅H₁₀O₄NS groups"}, {"frequency_cm-1": 227, "symmetry": "Au", "relative_intensity": 12, "raman_active": false, "kinetic_energy": "Ca 63%, O 27%"}, {"frequency_cm-1": 250, "symmetry": "Au", "relative_intensity": 0, "raman_active": false, "kinetic_energy": "C 35%, H 27%, N 24%", "motion": "bends C₅H₁₀O₄NS groups"}, {"frequency_cm-1": 252, "symmetry": "Ag", "relative_intensity": null, "raman_active": true, "kinetic_energy": "C 39%, H 34%, N 21%", "motion": "bends C₅H₁₀O₄NS groups"}, {"frequency_cm-1": 263, "symmetry": "Au", "relative_intensity": 5, "raman_active": false, "kinetic_energy": "Ca 40%, O 21%, C 20%"}, {"frequency_cm-1": 274, "symmetry": "Au", "relative_intensity": 13, "raman_active": false, "kinetic_energy": "Ca 50%, C 21%"}, {"frequency_cm-1": 281, "symmetry": "Ag", "relative_intensity": null, "raman_active": true, "kinetic_energy": "C 38%, O 33%", "motion": "bends C₅H₁₀O₄NS groups"}, {"frequency_cm-1": 288, "symmetry": "Au", "relative_intensity": 8, "raman_active": false, "kinetic_energy": "O 32%, Ca 29%, C 22%", "motion": "bends C₅H₁₀O₄NS groups"}, {"frequency_cm-1": 332, "symmetry": "Ag", "relative_intensity": null, "raman_active": true, "kinetic_energy": "O 44%, C 33%", "motion": "bends C₅H₁₀O₄NS groups"}, {"frequency_cm-1": 335, "symmetry": "Au", "relative_intensity": 6, "raman_active": false, "kinetic_energy": "O 44%, C 30%", "motion": "bends C₅H₁₀O₄NS groups"}, {"frequency_cm-1": 342, "symmetry": "Au", "relative_intensity": 4, "raman_active": false, "kinetic_energy": "O 48%, H 23%, C 18%", "motion": "bends C₅H₁₀O₄NS groups"}, {"frequency_cm-1": 344, "symmetry": "Ag", "relative_intensity": null, "raman_active": true, "kinetic_energy": "O 49%, H 23%, C 22%", "motion": "bends C₅H₁₀O₄NS groups"}, {"frequency_cm-1": 422, "symmetry": "Au", "relative_intensity": 8, "raman_active": false, "kinetic_energy": "C 43%, O 41%", "motion": "bends C₅H₁₀O₄NS groups"}, {"frequency_cm-1": 424, "symmetry": "Ag", "relative_intensity": null, "raman_active": true, "kinetic_energy": "C 43%, O 41%, H 15%", "motion": "bends C₅H₁₀O₄NS groups"}, {"frequency_cm-1": 487, "symmetry": "Ag", "relative_intensity": null, "raman_active": true, "kinetic_energy": "O 40%, C 31%, H 19%", "motion": "bends C₅H₁₀O₄NS groups"}, {"frequency_cm-1": 488, "symmetry": "Au", "relative_intensity": 0, "raman_active": false, "kinetic_energy": "C 35%, O 32%, H 22%", "motion": "bends C₅H₁₀O₄NS groups"}, {"frequency_cm-1": 527, "symmetry": "Au", "relative_intensity": 6, "raman_active": false, "kinetic_energy": "O 64%, S 17%", "motion": "bends C₅H₁₀O₄NS groups"}, {"frequency_cm-1": 531, "symmetry": "Ag", "relative_intensity": null, "raman_active": true, "kinetic_energy": "O 62%", "motion": "bends C₅H₁₀O₄NS groups"}, {"frequency_cm-1": 547, "symmetry": "Ag", "relative_intensity": null, "raman_active": true, "kinetic_energy": "O 63%, S 18%", "motion": "bends C₅H₁₀O₄NS groups"}, {"frequency_cm-1": 551, "symmetry": "Au", "relative_intensity": 3, "raman_active": false, "kinetic_energy": "O 62%, S 19%", "motion": "bends C₅H₁₀O₄NS groups"}, {"frequency_cm-1": 590, "symmetry": "Ag", "relative_intensity": null, "raman_active": true, "kinetic_energy": "O 43%, C 27%, S 21%", "motion": "bends C₅H₁₀O₄NS groups"}, {"frequency_cm-1": 591, "symmetry": "Au", "relative_intensity": 9, "raman_active": false, "kinetic_energy": "O 43%, C 27%, S 22%", "motion": "bends C₅H₁₀O₄NS groups"}, {"frequency_cm-1": 611, "symmetry": "Au", "relative_intensity": 5, "raman_active": false, "kinetic_energy": "C 47%, H 35%", "motion": "bends C₅H₁₀O₄NS groups"}, {"frequency_cm-1": 616, "symmetry": "Ag", "relative_intensity": null, "raman_active": true, "kinetic_energy": "C 46%, H 32%", "motion": "bends C₅H₁₀O₄NS groups"}, {"frequency_cm-1": 643, "symmetry": "Au", "relative_intensity": 9, "raman_active": false, "kinetic_energy": "C 50%, O 20%, H 16%", "motion": "bends C₅H₁₀O₄NS groups"}, {"frequency_cm-1": 653, "symmetry": "Ag", "relative_intensity": null, "raman_active": true, "kinetic_energy": "C 54%, O 18%, H 16%", "motion": "bends C₅H₁₀O₄NS groups"}, {"frequency_cm-1": 738, "symmetry": "Ag", "relative_intensity": null, "raman_active": true, "kinetic_energy": "H 88%", "motion": "bends C₅H₁₀O₄NS groups"}, {"frequency_cm-1": 739, "symmetry": "Au", "relative_intensity": 5, "raman_active": false, "kinetic_energy": "H 89%", "motion": "bends C₅H₁₀O₄NS groups"}, {"frequency_cm-1": 744, "symmetry": "Au", "relative_intensity": 11, "raman_active": false, "kinetic_energy": "H 89%", "motion": "bends C₅H₁₀O₄NS groups"}, {"frequency_cm-1": 749, "symmetry": "Ag", "relative_intensity": null, "raman_active": true, "kinetic_energy": "H 89%", "motion": "bends C₅H₁₀O₄NS groups"}, {"frequency_cm-1": 798, "symmetry": "Au", "relative_intensity": 8, "raman_active": false, "kinetic_energy": "C 44%, S 24%, O 15%", "motion": "stretches C–S"}, {"frequency_cm-1": 800, "symmetry": "Ag", "relative_intensity": null, "raman_active": true, "kinetic_energy": "C 43%, S 24%, O 16%", "motion": "stretches C–S"}, {"frequency_cm-1": 855, "symmetry": "Au", "relative_intensity": 0, "raman_active": false, "kinetic_energy": "H 74%, C 22%", "motion": "bends C₅H₁₀O₄NS groups"}, {"frequency_cm-1": 855, "symmetry": "Ag", "relative_intensity": null, "raman_active": true, "kinetic_energy": "H 76%, C 21%", "motion": "bends C₅H₁₀O₄NS groups"}, {"frequency_cm-1": 966, "symmetry": "Au", "relative_intensity": 3, "raman_active": false, "kinetic_energy": "C 39%, N 29%, O 19%", "motion": "stretches C–C"}, {"frequency_cm-1": 967, "symmetry": "Ag", "relative_intensity": null, "raman_active": true, "kinetic_energy": "C 38%, N 30%, O 17%"}, {"frequency_cm-1": 1035, "symmetry": "Au", "relative_intensity": 2, "raman_active": false, "kinetic_energy": "H 47%, C 44%", "motion": "bends C₅H₁₀O₄NS groups"}, {"frequency_cm-1": 1035, "symmetry": "Ag", "relative_intensity": null, "raman_active": true, "kinetic_energy": "H 47%, C 44%", "motion": "bends C₅H₁₀O₄NS groups"}, {"frequency_cm-1": 1053, "symmetry": "Au", "relative_intensity": 3, "raman_active": false, "kinetic_energy": "C 49%, H 47%", "motion": "bends C₅H₁₀O₄NS groups"}, {"frequency_cm-1": 1058, "symmetry": "Ag", "relative_intensity": null, "raman_active": true, "kinetic_energy": "C 53%, H 42%"}, {"frequency_cm-1": 1061, "symmetry": "Au", "relative_intensity": 27, "raman_active": false, "kinetic_energy": "O 43%, C 23%, H 23%"}, {"frequency_cm-1": 1061, "symmetry": "Ag", "relative_intensity": null, "raman_active": true, "kinetic_energy": "H 48%, C 37%", "motion": "bends C₅H₁₀O₄NS groups"}, {"frequency_cm-1": 1068, "symmetry": "Au", "relative_intensity": 15, "raman_active": false, "kinetic_energy": "O 33%, C 30%, H 30%"}, {"frequency_cm-1": 1069, "symmetry": "Ag", "relative_intensity": null, "raman_active": true, "kinetic_energy": "H 43%, O 33%, C 17%", "motion": "bends C₅H₁₀O₄NS groups"}, {"frequency_cm-1": 1071, "symmetry": "Ag", "relative_intensity": null, "raman_active": true, "kinetic_energy": "O 38%, H 36%, C 17%"}, {"frequency_cm-1": 1076, "symmetry": "Au", "relative_intensity": 3, "raman_active": false, "kinetic_energy": "H 66%, C 26%", "motion": "bends C₅H₁₀O₄NS groups"}, {"frequency_cm-1": 1089, "symmetry": "Au", "relative_intensity": 2, "raman_active": false, "kinetic_energy": "C 66%, H 19%", "motion": "stretches C–C symmetrically"}, {"frequency_cm-1": 1091, "symmetry": "Ag", "relative_intensity": null, "raman_active": true, "kinetic_energy": "C 67%, H 18%", "motion": "stretches C–C symmetrically"}, {"frequency_cm-1": 1120, "symmetry": "Ag", "relative_intensity": null, "raman_active": true, "kinetic_energy": "C 46%, N 30%, H 22%", "motion": "stretches C–N"}, {"frequency_cm-1": 1122, "symmetry": "Au", "relative_intensity": 1, "raman_active": false, "kinetic_energy": "C 44%, N 29%, H 26%", "motion": "stretches C–N"}, {"frequency_cm-1": 1172, "symmetry": "Au", "relative_intensity": 89, "raman_active": false, "kinetic_energy": "O 49%, S 36%", "motion": "stretches S–O antisymmetrically"}, {"frequency_cm-1": 1173, "symmetry": "Ag", "relative_intensity": null, "raman_active": true, "kinetic_energy": "O 50%, S 36%", "motion": "stretches S–O antisymmetrically"}, {"frequency_cm-1": 1196, "symmetry": "Au", "relative_intensity": 38, "raman_active": false, "kinetic_energy": "H 42%, O 25%, S 17%", "motion": "bends C₅H₁₀O₄NS groups"}, {"frequency_cm-1": 1198, "symmetry": "Ag", "relative_intensity": null, "raman_active": true, "kinetic_energy": "H 64%, C 17%", "motion": "bends C₅H₁₀O₄NS groups"}, {"frequency_cm-1": 1213, "symmetry": "Au", "relative_intensity": 68, "raman_active": false, "kinetic_energy": "O 32%, H 32%, S 30%", "motion": "stretches S–O antisymmetrically"}, {"frequency_cm-1": 1227, "symmetry": "Ag", "relative_intensity": null, "raman_active": true, "kinetic_energy": "O 43%, S 36%, H 15%", "motion": "stretches S–O antisymmetrically"}, {"frequency_cm-1": 1250, "symmetry": "Au", "relative_intensity": 4, "raman_active": false, "kinetic_energy": "H 70%, C 22%", "motion": "bends C₅H₁₀O₄NS groups"}, {"frequency_cm-1": 1252, "symmetry": "Ag", "relative_intensity": null, "raman_active": true, "kinetic_energy": "H 68%, C 20%", "motion": "bends C₅H₁₀O₄NS groups"}, {"frequency_cm-1": 1288, "symmetry": "Ag", "relative_intensity": null, "raman_active": true, "kinetic_energy": "H 82%", "motion": "bends C₅H₁₀O₄NS groups"}, {"frequency_cm-1": 1295, "symmetry": "Au", "relative_intensity": 2, "raman_active": false, "kinetic_energy": "H 83%", "motion": "bends C₅H₁₀O₄NS groups"}, {"frequency_cm-1": 1317, "symmetry": "Ag", "relative_intensity": null, "raman_active": true, "kinetic_energy": "H 68%, C 24%", "motion": "bends C₅H₁₀O₄NS groups"}, {"frequency_cm-1": 1318, "symmetry": "Au", "relative_intensity": 7, "raman_active": false, "kinetic_energy": "H 68%, C 24%", "motion": "bends C₅H₁₀O₄NS groups"}, {"frequency_cm-1": 1323, "symmetry": "Au", "relative_intensity": 3, "raman_active": false, "kinetic_energy": "H 88%", "motion": "bends C₅H₁₀O₄NS groups"}, {"frequency_cm-1": 1333, "symmetry": "Ag", "relative_intensity": null, "raman_active": true, "kinetic_energy": "H 88%", "motion": "bends C₅H₁₀O₄NS groups"}, {"frequency_cm-1": 1351, "symmetry": "Au", "relative_intensity": 0, "raman_active": false, "kinetic_energy": "H 64%, C 31%", "motion": "bends C₅H₁₀O₄NS groups"}, {"frequency_cm-1": 1357, "symmetry": "Ag", "relative_intensity": null, "raman_active": true, "kinetic_energy": "H 62%, C 33%", "motion": "bends C₅H₁₀O₄NS groups"}, {"frequency_cm-1": 1390, "symmetry": "Au", "relative_intensity": 11, "raman_active": false, "kinetic_energy": "H 74%, C 25%", "motion": "bends C₅H₁₀O₄NS groups"}, {"frequency_cm-1": 1390, "symmetry": "Ag", "relative_intensity": null, "raman_active": true, "kinetic_energy": "H 65%, C 34%", "motion": "bends C₅H₁₀O₄NS groups"}, {"frequency_cm-1": 1398, "symmetry": "Au", "relative_intensity": 3, "raman_active": false, "kinetic_energy": "H 67%, C 32%", "motion": "bends C₅H₁₀O₄NS groups"}, {"frequency_cm-1": 1406, "symmetry": "Ag", "relative_intensity": null, "raman_active": true, "kinetic_energy": "H 80%, C 19%", "motion": "bends C₅H₁₀O₄NS groups"}, {"frequency_cm-1": 1436, "symmetry": "Au", "relative_intensity": 3, "raman_active": false, "kinetic_energy": "H 91%", "motion": "bends C₅H₁₀O₄NS groups"}, {"frequency_cm-1": 1439, "symmetry": "Ag", "relative_intensity": null, "raman_active": true, "kinetic_energy": "H 92%", "motion": "bends C₅H₁₀O₄NS groups"}, {"frequency_cm-1": 1455, "symmetry": "Ag", "relative_intensity": null, "raman_active": true, "kinetic_energy": "H 96%", "motion": "bends C₅H₁₀O₄NS groups"}, {"frequency_cm-1": 1469, "symmetry": "Au", "relative_intensity": 5, "raman_active": false, "kinetic_energy": "H 94%", "motion": "bends C₅H₁₀O₄NS groups"}, {"frequency_cm-1": 1470, "symmetry": "Au", "relative_intensity": 7, "raman_active": false, "kinetic_energy": "H 87%", "motion": "bends C₅H₁₀O₄NS groups"}, {"frequency_cm-1": 1478, "symmetry": "Au", "relative_intensity": 1, "raman_active": false, "kinetic_energy": "H 92%", "motion": "bends C₅H₁₀O₄NS groups"}, {"frequency_cm-1": 1481, "symmetry": "Ag", "relative_intensity": null, "raman_active": true, "kinetic_energy": "H 88%", "motion": "bends C₅H₁₀O₄NS groups"}, {"frequency_cm-1": 1485, "symmetry": "Ag", "relative_intensity": null, "raman_active": true, "kinetic_energy": "H 88%", "motion": "bends C₅H₁₀O₄NS groups"}, {"frequency_cm-1": 1496, "symmetry": "Au", "relative_intensity": 8, "raman_active": false, "kinetic_energy": "H 91%", "motion": "bends C₅H₁₀O₄NS groups"}, {"frequency_cm-1": 1508, "symmetry": "Ag", "relative_intensity": null, "raman_active": true, "kinetic_energy": "H 93%", "motion": "bends C₅H₁₀O₄NS groups"}, {"frequency_cm-1": 1590, "symmetry": "Au", "relative_intensity": 48, "raman_active": false, "kinetic_energy": "H 44%, N 31%, C 24%"}, {"frequency_cm-1": 1595, "symmetry": "Ag", "relative_intensity": null, "raman_active": true, "kinetic_energy": "H 42%, N 32%, C 26%"}, {"frequency_cm-1": 1647, "symmetry": "Au", "relative_intensity": 78, "raman_active": false, "kinetic_energy": "C 63%, O 21%", "motion": "stretches C–O"}, {"frequency_cm-1": 1654, "symmetry": "Ag", "relative_intensity": null, "raman_active": true, "kinetic_energy": "C 64%, O 22%", "motion": "stretches C–O"}, {"frequency_cm-1": 3011, "symmetry": "Ag", "relative_intensity": null, "raman_active": true, "kinetic_energy": "H 95%", "motion": "stretches C–H symmetrically"}, {"frequency_cm-1": 3011, "symmetry": "Au", "relative_intensity": 1, "raman_active": false, "kinetic_energy": "H 95%", "motion": "stretches C–H symmetrically"}, {"frequency_cm-1": 3020, "symmetry": "Au", "relative_intensity": 7, "raman_active": false, "kinetic_energy": "H 95%", "motion": "stretches C–H symmetrically"}, {"frequency_cm-1": 3021, "symmetry": "Ag", "relative_intensity": null, "raman_active": true, "kinetic_energy": "H 95%", "motion": "stretches C–H symmetrically"}, {"frequency_cm-1": 3033, "symmetry": "Au", "relative_intensity": 0, "raman_active": false, "kinetic_energy": "H 97%", "motion": "stretches C–H symmetrically"}, {"frequency_cm-1": 3034, "symmetry": "Ag", "relative_intensity": null, "raman_active": true, "kinetic_energy": "H 97%", "motion": "stretches C–H symmetrically"}, {"frequency_cm-1": 3048, "symmetry": "Au", "relative_intensity": 0, "raman_active": false, "kinetic_energy": "H 92%", "motion": "stretches C–H"}, {"frequency_cm-1": 3049, "symmetry": "Ag", "relative_intensity": null, "raman_active": true, "kinetic_energy": "H 92%", "motion": "stretches C–H"}, {"frequency_cm-1": 3053, "symmetry": "Ag", "relative_intensity": null, "raman_active": true, "kinetic_energy": "H 94%", "motion": "stretches C–H"}, {"frequency_cm-1": 3054, "symmetry": "Au", "relative_intensity": 1, "raman_active": false, "kinetic_energy": "H 93%", "motion": "stretches C–H"}, {"frequency_cm-1": 3072, "symmetry": "Au", "relative_intensity": 3, "raman_active": false, "kinetic_energy": "H 90%", "motion": "stretches C–H antisymmetrically"}, {"frequency_cm-1": 3074, "symmetry": "Ag", "relative_intensity": null, "raman_active": true, "kinetic_energy": "H 91%", "motion": "stretches C–H antisymmetrically"}, {"frequency_cm-1": 3100, "symmetry": "Au", "relative_intensity": 0, "raman_active": false, "kinetic_energy": "H 91%", "motion": "stretches C–H antisymmetrically"}, {"frequency_cm-1": 3101, "symmetry": "Ag", "relative_intensity": null, "raman_active": true, "kinetic_energy": "H 91%", "motion": "stretches C–H antisymmetrically"}, {"frequency_cm-1": 3113, "symmetry": "Au", "relative_intensity": 0, "raman_active": false, "kinetic_energy": "H 90%", "motion": "stretches C–H antisymmetrically"}, {"frequency_cm-1": 3113, "symmetry": "Ag", "relative_intensity": null, "raman_active": true, "kinetic_energy": "H 90%", "motion": "stretches C–H antisymmetrically"}, {"frequency_cm-1": 3163, "symmetry": "Au", "relative_intensity": 0, "raman_active": false, "kinetic_energy": "H 91%", "motion": "stretches C–H antisymmetrically"}, {"frequency_cm-1": 3163, "symmetry": "Ag", "relative_intensity": null, "raman_active": true, "kinetic_energy": "H 91%", "motion": "stretches C–H antisymmetrically"}, {"frequency_cm-1": 3415, "symmetry": "Au", "relative_intensity": 100, "raman_active": false, "kinetic_energy": "H 93%", "motion": "stretches N–H"}, {"frequency_cm-1": 3416, "symmetry": "Ag", "relative_intensity": null, "raman_active": true, "kinetic_energy": "H 93%", "motion": "stretches N–H"}]}, "ground_state": {"method": "r²SCAN+rVV10", "program": "dft", "energy_above_hull_meV_per_atom": 114, "magnetic_order": "none"}, "notes_on_the_results": {"notes": ["The second strongest line, at 1172 cm⁻¹, is 89% as strong as the strongest, so a small error could make them change places.", "The Born charges, as means over directions and each element's atoms, are 2.72 for Ca, 0.31 for C, −1.45 for O, −1.03 for N, 0.08 for H and 3.13 for S. A line's dipole needn't follow from the mean Born charges, since their principal values run from −0.51 to 2.69 for C, from −2.68 to −0.65 for O, from −1.84 to −0.49 for N and from −0.17 to 0.90 for H.", "The remaining notes are on the crystal's structure and ground state.", "Its volume ends 5% smaller than in the measured structure from which it began. The calculation leaves out thermal and zero-point expansion."]}, "run_times": {"this_property": ["r²SCAN+rVV10 finite-difference Γ-point phonons with their ground state (43 atoms, 30 k-points): 13 min on 16 vCPUs (Intel Xeon).", "r²SCAN DFPT permittivity and Born charges with their ground state (43 atoms, 30 k-points, further k-points of its own for the field's response): 28 s on 16 vCPUs (Intel Xeon).", "Together these used 3.6 vCPU-hours."]}}